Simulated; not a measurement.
{"formula": "FrMgPO4·6H2O", "space_group": "F-43m", "property": "band gap", "method": {"name": "HSE06, without phonons or spin–orbit coupling, but for the values that name the coupling", "program": "dft"}, "notes": ["The change that spin–orbit coupling makes to the gap is from HSE06 made self-consistent with it.", "The remaining notes are on the crystal's structure and ground state.", "Nearly all the compounds of Fr from which the hull is built are copies of like elements' compounds, so a missing competing phase is likelier than usual."], "values": {"band_gap_eV": 6.29, "gap_type": "indirect, but nearly direct", "valence_top_at": "L", "conduction_bottom_at": "Γ", "least_direct_gap_eV": 6.31, "least_direct_gap_at": "Γ", "band_gap_with_spin_orbit_eV": 6.29, "least_direct_gap_with_spin_orbit_eV": 6.31}, "structure": {"cell": {"a": 10.033}, "sites": [["Fr", "4a", 0, 0, 0], ["Mg", "4c", 0.25, 0.25, 0.25], ["H", "48h", 0.1923, 0.1923, 0.5114], ["P", "4b", 0.5, 0.5, 0.5], ["O", "16e", 0.589, 0.589, 0.589], ["O", "24g", 0.0441, 0.25, 0.25]], "relaxed_in": "r²SCAN", "starting_structure": "a guess, made by putting other elements into another crystal's structure, with its cell estimated from like compounds, by learned potentials and a fit to DFT's volumes"}, "ground_state": {"method": "r²SCAN", "program": "dft", "energy_above_hull_meV_per_atom": 0, "band_gap_eV": 5.2, "band_gap_with_spin_orbit_eV": 5.2, "magnetic_order": "none"}, "notes_on_the_results": {"on_the_method": {"known_error": "In our tests on 19 crystals other than halides to which it gave over 6 eV, HSE06 missed the measured gap, mostly an edge of absorption, by 0.65 eV on average, and was usually too narrow."}}, "run_times": {"this_property": ["HSE06 single point with band energies, 2 runs (25 atoms): 15 s (16 k-points, bands at 1 k-point) and 17 s (3×3×3 k-mesh, bands at 3 k-points) on 16 vCPUs.", "HSE06+SOC single point with band energies (25 atoms, 16 k-points, bands at 1 k-point): 3.5 min on 32 vCPUs (AMD EPYC).", "Together these used 2.0 vCPU-hours."]}}